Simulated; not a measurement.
{"formula": "MgZnSn2As4", "space_group": "I-4", "property": "surface energy and band edges", "of": {"face": "(1 1 0)", "terminations": ["ZnSnAs2, with As at 2.01 Å beneath it as cut", "As, with MgSn at 0.09 Å beneath it as cut"]}, "method": {"name": "r²SCAN+rVV10 on a slab, with HSE06 for the band edges that are marked so", "program": "dft", "known_error": "In our tests on ten faces, ionisation energies were on average 0.4 eV off in HSE06 and 0.8 in r²SCAN, and up to 1.1 and 1.7 too low (MgO), and seven faces' affinities 0.3 and 0.4 eV off on average, and up to 0.9 and 1.2; the surface energy is untested."}, "notes": ["The cut breaks 4.0 Sn–As (2.61 to 2.62 Å), 2.0 Mg–As (2.59 Å) and 2.0 Zn–As (2.47 Å) bonds per nm², for the two new faces together.", "The slab's two sides differ, so its energy and stress are their means, and any pair of numbers is in the order of the terminations.", "The slab is bare and stoichiometric. A learned potential (PET-OMat) chose its cut and starting positions, from which r²SCAN+rVV10 relaxed it, with its middle held. A reconstruction may have been missed.", "The values leave out spin–orbit coupling."], "caution": "The crystal's structure or ground state is in some doubt; see the notes after the results.", "structure": {"cell": {"a": 5.942, "c": 11.848}, "sites": [["Mg", "2a", 0, 0, 0], ["Zn", "2c", 0, 0.5, 0.25], ["Sn", "2b", 0, 0, 0.5], ["Sn", "2d", 0, 0.5, 0.75], ["As", "8g", 0.2376, 0.2593, 0.1288]], "relaxed_in": "r²SCAN+rVV10", "starting_structure": "a calculated one from the Open Quantum Materials Database", "slab": {"atoms": 40, "thickness_A": 21.0, "surface_cell": {"a": 7.26, "b": 7.26, "gamma": 109.3}}}, "values": {"mean_surface_energy_J_per_m2": 0.77, "ionisation_energy_eV": [5.33, 5.07], "electron_affinity_eV": [4.69, 4.44], "ionisation_energy_hse06_eV": [5.47, 5.23], "electron_affinity_hse06_eV": [4.5, 4.25], "mean_tensile_surface_stress_averaged_over_directions_N_per_m": 0.6, "outer_atoms_move_out_from_slab_middle_A": [{"As": {"least": 0.13, "greatest": 0.41}, "Zn": -0.51, "Sn": -0.48}, {"As": 0.09}]}, "ground_state": {"method": "r²SCAN+rVV10", "program": "dft", "energy_above_hull_meV_per_atom": 8, "magnetic_order": "none"}, "notes_on_the_results": {"notes": ["The remaining notes are on the crystal's structure and ground state.", "At its size, the gap in r²SCAN+rVV10 is typically 20 to 40% too narrow, by our tests, and can be under half the real one."]}, "run_times": {"this_property": ["The learned potential PET-OMat, first guess at the structure, which DFT may not use (8 atoms): 9 s on 4 vCPUs (Intel Xeon).", "The learned potential PET-OMat, screening and relaxations of candidate slabs, 3 runs (at most 128 atoms): from 44 s (1 face) to 4.1 min (14 faces) on 16 vCPUs (AMD EPYC), summing to 6.1 min.", "r²SCAN+rVV10 single point, 28 runs: from 19 s (24 atoms, 9 k-points, cell with vacuum) to 5.7 min (64 atoms, 40 k-points, cell with vacuum) on 16 vCPUs (AMD EPYC), summing to 42 min.", "r²SCAN+rVV10 single point, 3 runs: from 10 s (8 atoms, 128 k-points) to 37 s (16 atoms, 90 k-points) on 4 vCPUs, summing to 74 s.", "r²SCAN+rVV10 relaxation in a fixed cell, 10 runs (cell with vacuum): from 42 s (24 atoms, 16 k-points, 6 steps) to 5.6 min (64 atoms, 20 k-points, 8 steps) on 16 vCPUs, summing to 20 min.", "r²SCAN+rVV10 relaxation in a fixed cell, 2 runs (48 atoms, cell with vacuum): 7 s (8 k-points, 7 steps) and 8 s (20 k-points, 5 steps) on one H100 GPU.", "r²SCAN+rVV10 single point with band energies, 3 runs (cell with vacuum): from 80 s (40 atoms, 16 k-points, bands at 20 k-points) to 3.9 min (64 atoms, 15 k-points, bands at 22 k-points) on 16 vCPUs (AMD EPYC), summing to 8.4 min.", "r²SCAN+rVV10 single point with band energies, 2 runs (8 atoms, bands at 1 k-point): 10 s (75 k-points) and 24 s (5×5×5 k-mesh) on 4 vCPUs.", "HSE06 single point with band energies (8 atoms, 75 k-points, bands at 1 k-point): 38 s on 16 vCPUs (Intel Xeon).", "HSE06 single point, 3 runs (cell with vacuum): from 9.0 min (24 atoms, 9 k-points) to 2.6 h (48 atoms, 6 k-points) on 16 vCPUs, summing to 2.9 h.", "HSE06 single point, 2 runs (48 atoms, 6 k-points, cell with vacuum): 34 to 38 min each on 32 vCPUs (AMD EPYC).", "Together these used 107 vCPU-hours and 15 s of an H100.", "These runs were for 5 cuts of its faces together."]}}